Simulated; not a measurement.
{"formula": "Ni2FeO4", "space_group": "Fd-3m", "property": "surface energy and work function", "of": {"face": "(1 1 0)", "termination": "half a plane of O, with half a plane of Ni at 0.10 Å, half a plane of O at 0.20 Å and NiFeO2 at 1.55 Å beneath it as cut"}, "method": {"name": "r²SCAN on a slab", "program": "dft", "known_error": "In our r²SCAN tests on four faces of Fe and Ni, work functions were 0.25 to 1.0 eV too low, and Fe's mean surface energy matched measurement; other magnets' are untested."}, "notes": ["The slab was started in the crystal's magnetic order, and no other was tried at the face.", "The surface stress is rough: in our test on one face of a metal, it went from 0.8 to 1.9 N/m with the mesh and the thickness.", "The moments are sizes, for each element's outermost atoms, however deep those lie. Each is within a sphere whose radius is about 0.4 of its atom's shortest bond, so a change in that bond at the face changes the value by that alone.", "The cut isn't flat, but goes round some atoms.", "The cut breaks 16.9 Ni–O (1.98 Å) and 4.2 Fe–O (1.90 Å) bonds per nm², for the two new faces together.", "In r²SCAN+U (U = 2.4 eV on Ni and 2.5 eV on Fe) the crystal is a metal. Here it's relaxed and cut without the U, which our slabs keep only for closed shells, or for magnets with a clear gap. The slab's d or f electrons may still have settled in other orbitals than the crystal's, which isn't checked directly.", "The slab's atoms weren't shaken in DFT, so any distortion that orders the orbitals at the face may have been missed. In our tests with a U on six faces whose ions have a choice of orbitals, shaking lowered two surface energies, by 12 and 23%.", "The slab is bare and stoichiometric. A learned potential (PET-OMat) chose its cut and starting positions, from which r²SCAN relaxed it. A reconstruction may have been missed, and no other thickness was tried.", "The remaining notes are on the crystal's structure and ground state.", "Without a U, r²SCAN can turn an insulating oxide or halide with moments into a metal.", "r²SCAN can give a metal moments that are too large, or that the real one lacks, and can choose the wrong order."], "structure": {"origin_choice": 2, "cell": {"a": 8.192}, "sites": [["Ni", "16c", 0, 0, 0], ["Fe", "8b", 0.375, 0.375, 0.375], ["O", "32e", 0.2414, 0.2414, 0.2414]], "relaxed_in": "r²SCAN", "starting_structure": "a calculated one from the Materials Project", "slab": {"atoms": 56, "thickness_A": 11.6, "surface_cell": {"a": 5.79, "b": 8.19, "gamma": 90.0}}}, "values": {"surface_energy_J_per_m2": 1.66, "work_function_eV": 5.48, "tensile_surface_stress_averaged_over_directions_N_per_m": 0.3, "outer_atoms_move_out_from_slab_middle_A": {"O": -0.2}, "moment_within_spheres_of_topmost_atoms_μB": {"Ni": 1.39, "Fe": 3.33}, "their_moment_within_spheres_in_the_crystal_μB": {"Ni": 1.17, "Fe": 3.55}}, "ground_state": {"method": "r²SCAN", "program": "dft", "energy_above_hull_meV_per_atom": 0, "magnetic_order": "ferrimagnetic"}, "run_times": {"this_property": ["The learned potential PET-OMat, first guess at the structure, which DFT may not use (14 atoms): 8 s on 4 vCPUs (AMD EPYC).", "The learned potential PET-OMat, screening and relaxations of candidate slabs, 4 runs: from 88 s (at most 96 atoms, 1 face) to 3.6 min (at most 128 atoms, 2 faces) on 16 vCPUs, summing to 10 min.", "r²SCAN relaxation in a fixed cell, 6 runs (spin-polarised, cell with vacuum): from 68 s (42 atoms, 49 k-points, 7 steps) to 6.0 min (84 atoms, 28 k-points, 7 steps) on 16 vCPUs, summing to 23 min.", "r²SCAN single point, 11 runs (spin-polarised): from 48 s (14 atoms, 1,400 k-points) to 5.5 min (84 atoms, 60 k-points, cell with vacuum) on 16 vCPUs (AMD EPYC), summing to 31 min.", "Together these used 17 vCPU-hours.", "These runs were for 6 cuts of its faces together."]}}